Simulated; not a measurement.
{"formula": "Rh3AuAl4", "space_group": "P4/mmm", "property": "electric field gradients and quadrupole couplings", "method": {"name": "r²SCAN", "program": "dft", "known_error": "These runs use's own PAW data, which differ from the ground state's."}, "notes": ["The gradients are for atoms at rest. Vzz is the tensor's principal value of largest size. A coupling is the size of eQVzz/h, for the isotope's tabulated quadrupole moment Q (Stone, IAEA, INDC(NDS)-0833, 2021). A site's number counts its element's sites in the structure's order.", "Spin–orbit coupling is left out, which can move the gradients at and beside Au. In our tests it moved some heavy elements' by next to nothing, and Bi's in Bi₂Se₃ by over half."], "values": {"sites": {"Rh1": {"Vzz_1e21_V_per_m2": 0.27, "asymmetry": 0.0}, "Rh2": {"Vzz_1e21_V_per_m2": 1.85, "asymmetry": 0.0}, "Au": {"Vzz_1e21_V_per_m2": 7.29, "asymmetry": 0.0, "Vzz_axis": "along c", "isotope": "197Au", "quadrupole_coupling_size_MHz": 96.4, "highest_NQR_line_MHz": 48.2}, "Al1": {"Vzz_1e21_V_per_m2": -0.1, "asymmetry": 0.0, "isotope": "27Al", "quadrupole_coupling_size_MHz": 0.372, "highest_NQR_line_MHz": 0.112}, "Al2": {"Vzz_1e21_V_per_m2": 0.46, "asymmetry": 0.0, "isotope": "27Al", "quadrupole_coupling_size_MHz": 1.62, "highest_NQR_line_MHz": 0.487}}}, "structure": {"cell": {"a": 2.974, "c": 12.595}, "sites": [["Rh", "1a", 0, 0, 0], ["Rh", "2g", 0, 0, 0.24], ["Au", "1b", 0, 0, 0.5], ["Al", "2h", 0.5, 0.5, 0.1195], ["Al", "2h", 0.5, 0.5, 0.3573]], "relaxed_in": "r²SCAN", "starting_structure": "a calculated one from the Alexandria database"}, "ground_state": {"method": "r²SCAN", "program": "dft", "energy_above_hull_meV_per_atom": 42, "magnetic_order": "none"}, "notes_on_the_results": {"notes": ["By Löwdin's projections in the DFT code, Au's d orbitals hold 9.60 electrons, and dxy + dx²−y² − (dxz + dyz)/2 − dz² is +0.02, with z along the axis of Vzz. These counts move charge from anions to cations, so they compare only between sites with like neighbours, and to about 0.03 electron. A positive imbalance makes Vzz more positive, but uneven p orbitals, which aren't counted, often outweigh it.", "The gradient at Au is less sure than the known error says. Those of linear gold(I) were 11 to 38% too small, and those of square-planar gold(III) up to 1.9 mm/s off, most of all where the measured one is near zero.", "At Rh1, Rh2, Al1 and Al2, a coarser mesh of k-points may change the gradient by up to a quarter, or by 0.04 × 10²¹ V/m² where it is small."]}, "run_times": {"this_property": ["r²SCAN single point with electric field gradients (8 atoms, 3,528 k-points): 53 s on 4 vCPUs (Intel Xeon).", "r²SCAN single point with electric field gradients on a coarser k-mesh as a check (8 atoms, 1,734 k-points): 41 s on 4 vCPUs (Intel Xeon).", "r²SCAN single point (8 atoms, 864 k-points): 15 s on 4 vCPUs (AMD EPYC).", "Together these used 7.3 vCPU-minutes."]}}